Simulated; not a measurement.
{"step": "NH3* → NH2* + H*", "covered_by": "CH2CHCH2*, 2 in the cell, or 1.9 a nm²", "face": "Ir(111)", "about": "Part of a network of reactions for the thermal atomic layer deposition of Ir on itself. The slab was cut from the crystal at rev-vdW-DF2's lattice (a = 3.859 Å), and is 11.1 Å thick, with its lowest 67% of atoms held. In rev-vdW-DF2's tests of this slab with Cl, CO and an adatom, a finer k-mesh than the energies' moved an energy of adsorption by up to 0.02 eV (1.0%), a wider cell (where the site was the same) by 0.05 eV (2.3%), and more held layers by 0.06 eV (2.9%), where the percentages are of those energies' mean size.", "method": "Plane-wave PAW DFT in our DFT code. rev-vdW-DF2 made the structures and vibrations, from starts that learned potentials proposed, and r²SCAN+rVV10, optB88-vdW and RPBE are single points on those structures. optB88-vdW is close kin to rev-vdW-DF2, so their agreement shows little. RPBE has no dispersion, so it binds large fragments too weakly, to the slab and to each other. A star marks what is adsorbed. Energies are electronic, with no zero-point energy unless they say so. PET-MAD ran with D3 dispersion. The slab is Ir96, with its lowest 64 atoms held, in a cell of 1.03 nm² by 27.5 Å, with a dipole correction. Its k-mesh is 2×2 shifted for structures and 3×3 shifted for energies, which are extrapolated from a Gaussian smearing of 0.2 eV. Each energy had a search for lower electronic states. rev-vdW-DF2's also tested for a magnet, and the other methods have spin only where it found one. In a bond or a structure the slab's atoms are marked (s) and the layer's (l), and z is from the slab's highest atom under the layer alone. Atoms count as bonded within 1.22 times the sum of their covalent radii plus 0.1 Å, and hollows of different stacking aren't told apart. Wavenumbers are with the slab held still, so by the reduced mass the stretch of a bond to one of its atoms is too low, by up to about half where that atom is much the lighter. The layer is held still too, so the stretch of a heavy atom's bond to one of its light atoms can be several times too low. The layer's copies are spectators, and whatever the equation names is added to them. Every structure has that same count, which stay whole on the slab but are arranged anew, and its energy is taken against the layer alone, as its own search arranged it, which needn't be the lowest way. What is added can squeeze the spectators into the rest of a small cell, which can cost more than on a wide face at this coverage. Only a metal atom that is added, bare or in a complex, may bond to spectators, and not if one of its ligands is their like. Any other bond to one counts as another species, and so as another step. Whether such a layer would form, or last at a process's temperature, isn't tested here. Each reactant and product is at its lowest found, in a cell of its own with the whole layer.", "the_layer_alone_in_rev-vdW-DF2": {"copies_by_their_bonds": {"C to 1 Ir (×3)": 2}}, "search": "The learned potential PET-MAD began 18 scans and 40 guesses with the bonds half made, tried tops in 64 further arrangements of the spectators, and refined the lowest. DFT tried 3 of its lowest paths, and a lower one may exist. Moves between sites, of the spectators too, are taken to be faster than the step.", "known_errors": ["Against 15 barriers of small molecules on Ru, Rh, Ir and NiAl, derived from measurements (three are those of functionals that match molecular beams, one of them RPBE), the mean absolute error was 0.41 eV (46% of the mean size) in rev-vdW-DF2, 0.50 (55%) in r²SCAN+rVV10, 0.35 (39%) in optB88-vdW and 0.16 (18%) in RPBE. On average rev-vdW-DF2 put the 7 from the gas 0.56 eV (77%) too low, the 5 splittings on the surface 0.29 eV (31%) too low and the 3 recombinations 0.28 eV (22%) too high. In rev-vdW-DF2, 29 differences between them of over 0.2 eV (0.87 on average) were 58% off, and 86% had the right sign. So rev-vdW-DF2 missed our pass mark (0.2 eV and 25%, with differences under 50% off and 85% right in sign). RPBE met it. Trends between faces are barely tested. No measured case had a halogen, a precursor or a large ligand, or was on Mo or a silicide.", "That check is of clean faces. Among spectators only two values were checked, water's binding among O on Ru and CO's barrier to burning among O on Rh (with 0.44 of a layer, against the measured 0.5), and the mean absolute error was 0.18 eV (20% of the mean size) in rev-vdW-DF2, 0.33 (37%) in r²SCAN+rVV10, 0.18 (21%) in optB88-vdW and 0.27 (30%) in RPBE. These are too few for a pass.", "A lower arrangement may exist. A fragment that is no step's reactant has seldom had such a start.", "Of 161 random states and tops on covered faces, a search twice as long from another seed found one lower by over 0.1 eV for 29 (18%), by 1.12 eV at most, and only a higher one for 25. It found one for 1 of the 2 that had none.", "In 14 random cases with no spin in the narrower cells, VASP's r²SCAN+rVV10 gave the saddles' heights over their two ends within 0.008 eV of this program's on average (1.0% of their mean size), and 0.04 eV at worst."], "outcome": "The top is a saddle that was converged on DFT's forces, with a negative curvature along its mode. DFT relaxations from its two sides gave the structures before and after it. Those could stop at 0.05 eV/Å, so either may be a shelf and no true minimum.", "top_above_the_reactants_eV": {"covered": {"rev-vdW-DF2": 1.19, "r²SCAN+rVV10": 1.27, "optB88-vdW": 1.2, "RPBE": 1.24, "range": "0.08 eV, 7% of their mean size (0.08 eV without RPBE)"}, "clean": {"rev-vdW-DF2": 1.32, "r²SCAN+rVV10": 1.41, "optB88-vdW": 1.33, "RPBE": 1.38}}, "top_above_the_free_molecule_eV": {"covered": {"rev-vdW-DF2": 0.22, "r²SCAN+rVV10": 0.15, "optB88-vdW": 0.23, "RPBE": 0.84, "range": "0.69 eV, 192% of their mean size (0.08 eV without RPBE)", "signs": "agree"}, "clean": {"rev-vdW-DF2": 0.01, "r²SCAN+rVV10": -0.07, "optB88-vdW": 0.05, "RPBE": 0.64}}, "top_above_the_products_eV": {"covered": {"rev-vdW-DF2": 0.96, "r²SCAN+rVV10": 1.09, "optB88-vdW": 0.94, "RPBE": 0.87, "range": "0.22 eV, 23% of their mean size (0.15 eV without RPBE)"}, "clean": {"rev-vdW-DF2": 1.02, "r²SCAN+rVV10": 1.16, "optB88-vdW": 1.0, "RPBE": 0.94}}, "reaction_energy_eV": {"covered": {"rev-vdW-DF2": 0.23, "r²SCAN+rVV10": 0.18, "optB88-vdW": 0.26, "RPBE": 0.37, "range": "0.19 eV, 73% of their mean size (0.08 eV without RPBE)", "signs": "agree"}, "clean": {"rev-vdW-DF2": 0.3, "r²SCAN+rVV10": 0.25, "optB88-vdW": 0.33, "RPBE": 0.44}}, "rise_of_the_top_from_the_clean_face_eV": {"rev-vdW-DF2": 0.2, "r²SCAN+rVV10": 0.22, "optB88-vdW": 0.18, "RPBE": 0.2, "range": "0.04 eV, 20% of their mean size (0.04 eV without RPBE)", "signs": "agree"}, "rates": {"about": "By transition-state theory, at kT/h over the highest in free energy of the top and the two sides, with no tunnelling, diffusion or count of equivalent paths. Where two fragments meet, a constant is per site, and is to be multiplied by both coverages. The adsorbate's atoms vibrate harmonically on a rigid slab, with imaginary modes and those under 50 cm⁻¹ raised to that, which understates the entropy of what is loosely bound. They leave out the layer's own vibrations and the entropy of its arrangements.", "°C": [200, 300, 400], "forward": {"rev-vdW-DF2_zero_point_change_to_the_top_eV": -0.23, "rev-vdW-DF2_prefactor_over_the_top_at_300_°C_per_s": "2.0e+12", "log10_rate_constant_per_s": {"rev-vdW-DF2": [2.0, 3.9, 5.2], "r²SCAN+rVV10": [1.2, 3.2, 4.6], "optB88-vdW": [2.0, 3.8, 5.1], "RPBE": [1.5, 3.5, 4.8], "range": [0.8, 0.7, 0.6], "range_without_RPBE": [0.8, 0.7, 0.6]}}, "backward": {"rev-vdW-DF2_zero_point_change_to_the_top_eV": -0.11, "rev-vdW-DF2_prefactor_over_the_top_at_300_°C_per_s": "1.9e+13", "log10_rate_constant_per_s": {"rev-vdW-DF2": [4.1, 5.8, 7.0], "r²SCAN+rVV10": [2.8, 4.7, 6.0], "optB88-vdW": [4.3, 5.9, 7.1], "RPBE": [5.0, 6.6, 7.6], "range": [2.2, 1.9, 1.6], "range_without_RPBE": [1.5, 1.2, 1.1]}}, "from_the_gas": {"about": "Of an ideal gas that is trapped at every collision, and then either leaves or takes this step, on 15 sites a nm². It assumes a free way to where the path begins, which may be a ready hole in the layer, so the real chance may be orders of magnitude lower.", "collisions_per_site_and_s_at_10_Pa": [20000.0, 18000.0, 16000.0], "log10_chance_per_collision_if_the_way_in_is_free": {"rev-vdW-DF2": [-4.2, -3.9, -3.7], "r²SCAN+rVV10": [-3.5, -3.3, -3.2], "optB88-vdW": [-4.4, -4.1, -3.8], "RPBE": [-10.8, -9.4, -8.4], "range": [7.3, 6.1, 5.2], "range_without_RPBE": [0.9, 0.8, 0.6]}}}, "in_rev-vdW-DF2": {"apart": {"NH3*": "N to 1 Ir", "H*": "H to 1 Ir", "NH2*": "N to 2 Ir"}, "along_the_path": {"before": {"eV_against_the_top_on_the_structures_mesh": -1.19, "parting_N1–H4_Å": 1.03, "bonded": "N to 1 Ir"}, "top": {"eV_against_the_top_on_the_structures_mesh": 0.0, "parting_N1–H4_Å": 1.64, "bonded": "N to 1 Ir; H to 1 Ir"}, "after": {"eV_against_the_top_on_the_structures_mesh": -0.98, "parting_N1–H4_Å": 3.55, "bonded": "N to 2 Ir; H to 1 Ir"}}, "at_the_top": {"bonds_to_the_slab_Å": {"N1–Ir(s)": [2.05], "H4–Ir(s)": [1.7]}, "own_bonds_Å": {"N1–H2": 1.02, "N1–H3": 1.02}, "bader_charge_e": -0.14, "bader_charges_e": {"N1": -0.96, "H2": 0.35, "H3": 0.35, "H4": 0.12}, "work_function_eV": {"the_layer_alone": 4.49, "with_it": 4.22}, "wavenumbers_cm-1": "793i 145 251 276 455 585 682 787 1266 1445 3339 3465", "to_the_nearest_spectators_Å": ["H2–H(l) 2.93", "H3–H(l) 3.69"], "structure_Å": "N1 0.00 0.00 1.90; H2 -0.55 0.68 2.43; H3 0.88 -0.21 2.38; H4 -0.79 -1.35 1.38; Ir(s) 0.17 0.37 -0.11; Ir(s) -1.21 -2.00 -0.13; H(l) -2.85 2.50 2.52; H(l) 3.53 -2.77 2.38"}}, "doubts": ["The barrier to getting through the layer from the gas has no estimate here, and may be what limits this step."], "run_times": ["a search for a fragment's layers with the learned potential PET-MAD (152 atoms): 3,305 s on 16 vCPUs (AMD EPYC).", "anneals by molecular dynamics, and relaxations with a learned potential, and not DFT (112 atoms): 85 s on one shared H100.", "relaxations with a learned potential, and not DFT (112 atoms): 1 s on one shared H100.", "rev-vdW-DF2 relaxation of a slab in our DFT code, 5 runs (112 atoms): 120 to 241 s each on 16 vCPUs (AMD EPYC).", "rev-vdW-DF2 single point on a slab in our DFT code, with a search for lower electronic states, 4 runs (112 to 116 atoms): 60 to 976 s each on 16 vCPUs (AMD EPYC, Intel Xeon).", "a search for a fragment's poses with the learned potential PET-MAD (100 atoms): 77 s on 16 vCPUs (AMD EPYC).", "a search for a step's saddles with the learned potential PET-MAD, 2 runs (100 to 116 atoms): 969 to 1,505 s each on 16 vCPUs (AMD EPYC, Intel Xeon).", "a search for a fragment's poses among spectators with the learned potential PET-MAD (116 atoms): 542 s on 16 vCPUs (Intel Xeon).", "rev-vdW-DF2 search for a saddle and its ends in our DFT code, with the learned potential PET-MAD choosing the steps (116 atoms): 1,664 s on 16 vCPUs (AMD EPYC).", "r²SCAN+rVV10 single point on a slab in our DFT code, with a search for lower electronic states, 2 runs (112 to 116 atoms): 384 to 484 s each on 16 vCPUs (AMD EPYC, Intel Xeon).", "optB88-vdW single point on a slab in our DFT code, with a search for lower electronic states, 2 runs (112 to 116 atoms): 84 to 95 s each on 16 vCPUs (AMD EPYC, Intel Xeon).", "RPBE single point on a slab in our DFT code, with a search for lower electronic states, 2 runs (112 to 116 atoms): 62 to 102 s each on 16 vCPUs (AMD EPYC, Intel Xeon).", "rev-vdW-DF2 force constants of an adsorbate by finite differences in our DFT code (116 atoms): 1,151 s on 16 vCPUs (Intel Xeon)."]}